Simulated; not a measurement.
{"formula": "GaCrS3", "space_group": "Pnma", "property": "band gap", "method": {"name": "HSE06, without phonons or spin–orbit coupling", "program": "dft", "known_error": "In our tests on 44 magnetic insulators of 3d metals, HSE06 missed the measured gap, mostly an edge of absorption, by 0.7 eV on average, and was usually too wide."}, "notes": ["HSE06's band edges were sought on its k-mesh, at points where the ground state's bands lie at or near their edges, and where its own levels pointed to a narrower gap. So a place that symmetry doesn't fix is usually taken from those bands, and is only rough.", "HSE06 can open a false gap in a magnetic chalcogenide, pnictide or intermetallic compound of V, Cr, Fe, Co or Ni that is really a metal, or make a real gap far too wide: in one of our tests three times the measured one.", "Excitations within a partly filled d shell can absorb light far below this gap.", "Coordinates of k are in the reciprocal axes of the conventional cell.", "The remaining notes are on the crystal's structure and ground state.", "r²SCAN can choose the wrong magnetic order, or give one to a crystal that really has none."], "values": {"band_gap_eV": 2.84, "gap_type": "indirect", "valence_top_at": "Γ", "conduction_bottom_at": "near k = (0.5, 0.35, 0.5)", "least_direct_gap_eV": 2.92, "least_direct_gap_at": "Γ"}, "structure": {"cell": {"a": 9.783, "b": 3.586, "c": 11.881}, "sites": [["Ga", "4c", 0.2345, 0.25, 0.2042], ["Cr", "4c", 0.404, 0.25, 0.8903], ["S", "4c", 0.2615, 0.25, 0.3932], ["S", "4c", 0.4065, 0.25, 0.683], ["S", "4c", 0.4266, 0.25, 0.0953]], "relaxed_in": "r²SCAN", "starting_structure": "a calculated one from the Open Quantum Materials Database"}, "ground_state": {"method": "r²SCAN", "program": "dft", "energy_above_hull_meV_per_atom": 0, "band_gap_eV": 2.01, "magnetic_order": "antiferromagnetic"}, "run_times": {"this_property": ["HSE06 single point with band energies (20 atoms, 24 k-points, bands at 9 k-points, spin-polarised): 94 s on 16 vCPUs (AMD EPYC)."]}}